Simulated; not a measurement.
{"formula": "Na5RhO4", "space_group": "C2/m", "property": "band gap", "method": {"name": "HSE06, without phonons or spin–orbit coupling", "program": "dft", "known_error": "In our one test on a magnet of a 4d or 5d metal HSE06's gap was about 2 eV wider than the measured one, and in 44 magnetic insulators of 3d metals it missed by 0.7 eV on average."}, "notes": ["Whether the gap is direct is judged in the zone of the magnetic cell, which is twice as large as the crystal's primitive cell and folds its bands.", "The remaining notes are on the crystal's structure and ground state.", "r²SCAN can choose the wrong magnetic order, or give one to a crystal that really has none."], "caution": "Some of these results are doubtful; see the notes after them.", "structure": {"cell": {"a": 5.465, "b": 10.009, "c": 5.497, "beta": 109.15}, "sites": [["Na", "2a", 0, 0, 0], ["Na", "4g", 0, 0.3008, 0], ["Na", "4h", 0, 0.1852, 0.5], ["Rh", "2d", 0, 0.5, 0.5], ["O", "8j", 0.2188, 0.3622, 0.729]], "relaxed_in": "r²SCAN", "starting_structure": "a calculated one, made by putting other elements into a structure from the Materials Project or the Crystallography Open Database and relaxing it with the learned potential PET-OMat"}, "values": {"band_gap_eV": 1.84, "gap_type": "direct", "least_direct_gap_eV": 1.84}, "ground_state": {"method": "r²SCAN", "program": "dft", "energy_above_hull_meV_per_atom": 27, "band_gap_eV": 0.46, "magnetic_order": "antiferromagnetic"}, "notes_on_the_results": {"notes": ["HSE06 can hold up moments and open a false gap in a compound of a 4d or 5d metal that is really a metal, as many ruthenates and molybdates are.", "The remaining notes are on the crystal's structure and ground state.", "The ground state leaves out spin–orbit coupling, which is strong on Rh, and can change or remove the moments, and with them the order and any gap."]}, "run_times": {"this_property": ["HSE06 single point with band energies (20 atoms, 32 k-points, bands at 5 k-points, spin-polarised): 52 s on 16 vCPUs (AMD EPYC)."]}}